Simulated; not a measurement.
{"formula": "Sr4YS5", "space_group": "I4/m", "property": "plasma frequency and Fermi velocity", "method": {"name": "r²SCAN+rVV10", "program": "The DFT code and BoltzTraP2 26.3.1", "known_error": "In our tests on 28 metals, its plasma frequencies missed the measured ones by 13% in the median and were mostly too high, most of all in the magnets Fe and FeSn, at 1.7 and 2.6 times the measured."}, "notes": ["BoltzTraP2 interpolated the bands from 352 irreducible k-points. The sums over the Fermi surface are at 300 K, without spin–orbit coupling. The plasma frequency is Drude's, unscreened. All electrons are taken to have one mean free path λ, which isn't calculated. Correlations that make electrons heavier are left out."], "structure": {"cell": {"a": 9.309, "c": 5.891}, "sites": [["Sr", "8h", 0.1999, 0.4033, 0], ["Y", "2a", 0, 0, 0], ["S", "2b", 0, 0, 0.5], ["S", "8h", 0.0953, 0.7143, 0]], "relaxed_in": "r²SCAN+rVV10", "starting_structure": "a calculated one from the Alexandria database"}, "values": {"plasma_frequency_eV": 2.78, "rms_fermi_velocity_1e5_m_per_s": 5.63, "resistivity_times_mean_free_path_1e-16_ohm_m2": 37.0, "lowest_plasma_frequency_eV": 2.6, "highest_plasma_frequency_eV": 3.11, "resistivity_times_mean_free_path_along_best_axis_1e-16_ohm_m2": 30.4, "resistivity_times_mean_free_path_along_worst_axis_1e-16_ohm_m2": 41.5}, "ground_state": {"method": "r²SCAN+rVV10", "program": "dft", "energy_above_hull_meV_per_atom": 38, "magnetic_order": "none"}, "notes_on_the_results": {"notes": ["The plasma frequency is 2.60 eV in the ab plane and 3.11 along c, with a root mean square of 2.78. On their own k-mesh, these sums have 0.24 states per eV and atom at the Fermi level.", "The resistivity times λ is 41.5 × 10⁻¹⁶ Ω m² in the ab plane and 30.4 along c, with a harmonic mean of 37.0."]}, "run_times": {"this_property": ["r²SCAN+rVV10 single point with band energies, 5 runs (10 atoms, 180 k-points): from 7 s (bands at 50 k-points) to 14 s (bands at 320 k-points) on 16 vCPUs (AMD EPYC), summing to 54 s.", "BoltzTraP2, band interpolation and Boltzmann transport, 3 runs (10 atoms, 3 bands): from 2 s (125 irreducible k-points) to 3 s (352 irreducible k-points) on 4 vCPUs (AMD EPYC), summing to 8 s.", "Together these used 15 vCPU-minutes."]}}